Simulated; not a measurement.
{"formula": "CsMg2Zn2P3", "space_group": "P-4m2", "property": "spin–orbit splittings at the band edges", "method": {"name": "r²SCAN with spin–orbit coupling", "program": "dft", "known_error": "In our tests on 11 semiconductors with no atom heavier than tellurium, r²SCAN's split-off energies were typically 5% under the measured ones (in Carrier and Wei, arXiv:cond-mat/0403409), while its gaps are usually too narrow, and its spin splittings have had only one test against measurement (Sakano et al., arXiv:1205.3005)."}, "notes": ["The bands, and so the gap, were made self-consistent with spin–orbit coupling, with no atom moved.", "Coordinates of k are in the reciprocal axes of the conventional cell.", "The remaining notes are on the crystal's structure and ground state.", "The gap in r²SCAN is typically 20 to 30% too narrow, by our tests."], "structure": {"cell": {"a": 4.195, "c": 10.509}, "sites": [["Cs", "1a", 0, 0, 0], ["Mg", "2g", 0, 0.5, 0.3537], ["Zn", "2g", 0, 0.5, 0.6595], ["P", "1d", 0, 0, 0.5], ["P", "2f", 0.5, 0.5, 0.2254]], "relaxed_in": "r²SCAN", "starting_structure": "a calculated one from the Open Quantum Materials Database"}, "values": {"r²SCAN_gap_without_the_coupling_eV": 1.5, "r²SCAN_gap_with_the_coupling_eV": 1.49, "valence_top_at": "near k = (0.03, 0.03, 0.01)", "conduction_bottom_at": "M", "valence_spin_splitting_meV": 9, "valence_spin_splitting_coefficient_α_eV_Å": 0.1, "conduction_spin_splitting_meV": 0, "conduction_spin_splitting_coefficient_α_eV_Å": "under 0.05"}, "ground_state": {"method": "r²SCAN", "program": "dft", "energy_above_hull_meV_per_atom": 6, "magnetic_order": "none"}, "notes_on_the_results": {"notes": ["Without the coupling, neither edge is a threefold level that lies clear of the other bands, so no split-off energy is given.", "Spins at the valence edge: the band's two branches lie 8.9 meV apart. The edge lies 0.059 Å⁻¹ from Γ, where time reversal makes them meet, and 2.2 meV higher than the band there. Near Γ they part by 2αk, with a linear coefficient α of 0.10 eV Å across [0 0 1] and next to nothing along it. The spins turn the opposite way to k as k goes round the point, in Dresselhaus's pattern. Their component along any one axis makes up at most 50% of their squared length, with each direction of k weighted by its splitting squared. Rashba's pattern makes up 0% of the spins' squared length, with the same weights.", "Spins at the conduction edge: the band's two branches lie within 1 meV of each other. Near M they have no splitting that is linear in k, or one with a coefficient under 0.05 eV Å. The fit gives about 0.012, which is too small to be resolved here.", "The remaining notes are on the crystal's structure and ground state.", "The crystal lies 6 meV per atom above another structure of this formula, one from OQMD in space group Pmmm."]}, "run_times": {"this_property": ["r²SCAN+SOC single point with band energies (8 atoms, 64 k-points, with a search for the band edges over many further k-points): 26 s on 16 vCPUs (Intel Xeon)."]}}